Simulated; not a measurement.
{"material": "amorphous Ta₅₄Ba₃₁Zr₁₅ oxide", "family": "optical oxide films and glasses", "design": {"base": "Ta", "second": "Zr", "second_percent": 15, "third": "Ba", "third_percent": 31, "fourth": null, "fourth_percent": 0}, "nominal_atomic_percent": {"Ba": 10.47, "O": 66.22, "Ta": 18.24, "Zr": 5.07}, "method": "One cell of this glass, which learned potentials quenched from the melt and DFT then relaxed. One cell's values scatter about the glass's. Springs kept the hot anions from pairing. So fast a quench leaves more disorder than a real glass has, and the composition may really crystallise or unmix. VASP then calculated the cells in r²SCAN+rVV10 at one k-point, without spin. A cell counts as relaxed if no force is over 0.15 eV/Å. A learned potential proposes how the ions follow a strain or a field, and directions in which it slides are pinned. That can leave one cell's modulus a fifth too high. The moduli are Voigt's averages, an upper bound. Neighbours are counted within 1.32 times the cation's usual distance to its three nearest anions, and their means are over the cations. The mean bond length averages each kind of bond's median. The formation energy is from the elements' crystals and molecules, whose runs had their own cutoff and k-meshes, with no correction. The electrons' responses are plain r²SCAN's. The spectrum is of independent electrons on a finer mesh, with the empty bands raised by HSE06's shift. Tauc's line is fitted where α is 30,000 to 200,000 per cm, and no gap is given where it ends well below the cells' lowest transitions. The index is at 633 nm, from ε∞ in a finite field, with that spectrum's dispersion.", "check_against_measurements": {"summary": "Against measurements on dense films and bulk glasses of oxides and oxynitrides, this method's mean error, and its root-mean-square error in a change, were: density 1% low and 5% (45 cases); Young's modulus 18% low and 21% (29 cases); index 1% high and 3% (34 cases); dielectric constant κ 3% low and 37% (76 cases); Tauc gap 13% low and 23% (31 cases, and 1 with no value). Over amorphous materials of all sorts, they were 1% high and 2% for 50 bond lengths, and 1% high and 13% for 53 coordination numbers. No formation energy or thermal conductivity was compared.", "properties": {"density": {"bar": "met", "least_change_taken_as_resolved": "12%"}, "Young's modulus": {"bar": "missed, with an error in a change of 21% (23% among films), against a bar of 11% and 64% for predicting no change", "least_change_taken_as_resolved": "26%"}, "refractive index": {"bar": "missed, with an error in a change of 4.1% among films, against a bar of 3.5% and 19% for predicting no change", "least_change_taken_as_resolved": "7%"}, "dielectric constant κ": {"bar": "missed, with an error in a change of 37% (45% among films), against a bar of 15% and 90% for predicting no change", "least_change_taken_as_resolved": "57%"}, "Tauc gap": {"bar": "missed, with an error in a change of 23%, against a bar of 9% and 39% for predicting no change", "least_change_taken_as_resolved": "26%"}, "mean bond length": {"bar": "missed, with an error in a change of 2.7% among films, against a bar of 2% and 22% for predicting no change", "least_change_taken_as_resolved": "4%"}, "mean coordination number": {"bar": "missed, with an error in a change of 13% (15% among films), against a bar of 10% and 69% for predicting no change", "least_change_taken_as_resolved": "17%"}}}, "atoms_in_the_cell": {"Ba": 11, "O": 66, "Ta": 18, "Zr": 5}, "density_g_per_cm3": 6.616, "youngs_modulus_gpa": 65.393, "mean_coordination": 6.412, "mean_bond_length_angstrom": 2.313, "formation_energy_ev_per_atom": -3.261, "bulk_modulus_gpa": 54.011, "shear_modulus_gpa": 25.186, "failures": [], "structure_from_the_learned_potential": {"cubic_cell_side_angstrom": 11.696, "positions_angstrom": {"Ba": [[9.778, 3.257, 5.139], [4.971, 4.289, 0.232], [11.177, 7.477, 6.816], [2.504, 11.144, 0.18], [7.524, 1.901, 1.747], [3.396, 9.218, 7.713], [3.345, 5.4, 7.176], [6.447, 9.142, 1.119], [3.49, 2.237, 4.471], [7.552, 3.736, 9.158], [8.822, 10.561, 4.612]], "O": [[8.011, 4.114, 0.219], [0.092, 3.458, 9.457], [9.935, 8.487, 3.075], [9.045, 9.387, 11.552], [9.439, 6.488, 10.981], [6.18, 8.454, 7.413], [8.786, 9.73, 8.474], [1.838, 4.288, 0.901], [4.528, 5.44, 4.596], [8.644, 11.311, 1.655], [3.686, 1.129, 9.736], [10.824, 1.594, 3.124], [0.537, 7.924, 4.321], [10.544, 1.353, 0.375], [1.223, 8.048, 0.393], [5.301, 3.093, 2.855], [8.865, 5.019, 6.842], [3.066, 4.071, 9.802], [7.939, 3.813, 3.404], [2.546, 0.049, 7.352], [11.031, 8.287, 9.495], [8.351, 1.901, 7.132], [4.885, 0.748, 6.1], [8.222, 6.982, 8.483], [2.239, 11.33, 4.469], [0.477, 0.787, 8.779], [1.605, 1.274, 2.378], [5.822, 1.851, 8.2], [6.106, 5.765, 7.564], [5.779, 5.676, 2.369], [5.075, 11.158, 0.205], [6.803, 8.676, 9.977], [4.736, 8.277, 2.977], [8.545, 6.308, 2.099], [4.219, 7.213, 9.191], [10.282, 5.959, 4.366], [6.148, 3.257, 5.552], [1.587, 7.193, 8.393], [3.597, 6.552, 1.037], [10.775, 4.173, 0.798], [0.027, 6.582, 2.03], [9.553, 2.104, 9.412], [1.034, 5.521, 5.722], [6.344, 5.805, 10.431], [7.24, 6.034, 4.763], [0.903, 9.876, 6.409], [0.402, 3.962, 3.347], [7.364, 11.249, 6.945], [6.228, 2.217, 11.17], [8.786, 7.811, 5.763], [10.425, 11.444, 7.009], [3.229, 2.802, 7.087], [10.27, 11.499, 10.125], [7.454, 1.03, 4.564], [1.162, 5.944, 10.823], [11.481, 10.368, 1.007], [2.252, 6.129, 3.064], [7.418, 8.623, 3.497], [11.49, 10.51, 3.746], [0.481, 1.27, 5.574], [1.951, 9.315, 2.663], [1.092, 2.198, 11.398], [5.139, 10.847, 8.648], [7.438, 11.533, 9.678], [3.161, 8.395, 5.28], [1.958, 9.511, 9.909]], "Ta": [[1.844, 9.379, 4.573], [1.08, 7.919, 10.011], [0.429, 5.765, 4.014], [9.888, 11.026, 0.329], [6.785, 9.993, 8.313], [6.692, 1.484, 6.183], [7.733, 6.396, 6.64], [1.479, 4.014, 10.598], [3.975, 1.325, 7.843], [0.575, 0.48, 3.781], [9.263, 5.306, 0.679], [0.647, 11.691, 7.023], [1.743, 6.264, 1.085], [4.246, 6.582, 3.036], [6.014, 7.022, 9.123], [8.61, 7.288, 3.763], [6.238, 4.356, 3.893], [11.182, 1.662, 10.175]], "Zr": [[9.022, 8.246, 9.882], [8.988, 0.293, 8.371], [5.606, 0.581, 10.368], [0.047, 8.703, 2.248], [0.169, 2.709, 1.673]]}}, "structure_relaxed_by_dft": {"cubic_cell_side_angstrom": 11.638, "positions_angstrom": {"Ba": [[9.693, 3.209, 5.116], [4.923, 4.39, 0.365], [11.105, 7.317, 6.793], [2.51, 11.017, 0.183], [7.423, 1.93, 1.782], [3.453, 9.108, 7.526], [3.324, 5.301, 7.143], [6.479, 9.133, 1.146], [3.426, 2.19, 4.441], [7.516, 3.726, 9.176], [8.768, 10.482, 4.617]], "O": [[8.065, 4.093, 0.227], [0.188, 3.441, 9.377], [9.82, 8.447, 3.071], [9.148, 9.288, 11.56], [9.477, 6.448, 10.878], [6.158, 8.421, 7.402], [8.764, 9.723, 8.438], [1.926, 4.302, 0.871], [4.456, 5.488, 4.684], [8.513, 11.267, 1.596], [3.617, 1.084, 9.711], [10.77, 1.496, 3.085], [0.447, 7.817, 4.285], [10.486, 1.381, 0.348], [1.095, 8.022, 0.308], [5.196, 3.147, 2.834], [8.824, 4.992, 6.835], [3.18, 4.02, 9.759], [7.82, 3.87, 3.414], [2.552, 11.583, 7.292], [11.042, 8.268, 9.356], [8.279, 1.932, 7.111], [4.845, 0.706, 6.069], [8.194, 6.984, 8.475], [2.27, 11.134, 4.361], [0.497, 0.74, 8.702], [1.637, 1.252, 2.365], [5.757, 1.857, 8.169], [6.059, 5.746, 7.62], [5.635, 5.806, 2.496], [5.087, 11.153, 0.226], [6.815, 8.68, 9.962], [4.73, 8.437, 2.945], [8.457, 6.323, 2.033], [4.194, 7.265, 9.267], [10.162, 5.879, 4.3], [6.018, 3.251, 5.546], [1.633, 7.135, 8.246], [3.54, 6.712, 1.148], [10.82, 4.158, 0.725], [11.613, 6.522, 1.981], [9.552, 2.122, 9.33], [0.976, 5.396, 5.686], [6.357, 5.839, 10.485], [7.149, 6.028, 4.805], [0.939, 9.716, 6.349], [0.374, 3.887, 3.305], [7.326, 11.217, 6.918], [6.137, 2.3, 11.137], [8.743, 7.764, 5.751], [10.368, 11.391, 6.905], [3.118, 2.715, 7.046], [10.232, 11.44, 10.075], [7.438, 1.073, 4.542], [1.31, 5.932, 10.704], [11.444, 10.445, 1.092], [2.183, 6.075, 3.057], [7.337, 8.577, 3.535], [11.462, 10.348, 3.76], [0.57, 1.187, 5.508], [1.893, 9.113, 2.586], [1.131, 2.171, 11.343], [5.098, 10.817, 8.595], [7.408, 11.531, 9.643], [3.136, 8.062, 5.016], [2.046, 9.464, 9.764]], "Ta": [[1.809, 9.212, 4.486], [1.153, 7.878, 9.877], [0.388, 5.69, 3.977], [9.843, 11.025, 0.339], [6.759, 9.971, 8.311], [6.628, 1.497, 6.155], [7.684, 6.378, 6.662], [1.578, 3.987, 10.537], [3.923, 1.268, 7.819], [0.588, 0.401, 3.725], [9.302, 5.31, 0.674], [0.658, 11.54, 6.965], [1.724, 6.28, 1.062], [4.115, 6.781, 3.197], [5.987, 7.021, 9.154], [8.509, 7.208, 3.751], [6.104, 4.417, 3.907], [11.183, 1.669, 10.094]], "Zr": [[9.063, 8.24, 9.839], [8.967, 0.316, 8.313], [5.565, 0.644, 10.333], [11.571, 8.655, 2.191], [0.176, 2.655, 1.644]]}}, "run_times": ["melt and quench on the learned potential PET-MAD-S 1.6 (with VASP's single points, to correct its pressure), 6 runs (98 to 100 atoms): 6,639 to 11,992 s each on 4 vCPUs (AMD EPYC, Intel Xeon).", "r²SCAN+rVV10 relaxation in VASP, 6 runs (98 to 100 atoms): 743 to 2,245 s each on 16 vCPUs (AMD EPYC, Intel Xeon).", "r²SCAN response to a field in VASP, 4 runs (98 to 100 atoms): 1,295 to 3,207 s each on 16 vCPUs (AMD EPYC, Intel Xeon).", "r²SCAN+rVV10 force constants in VASP, 4 runs (98 to 100 atoms): 757 to 1,261 s each on 16 vCPUs (AMD EPYC).", "r²SCAN+rVV10 elastic constants in VASP, 6 runs (98 to 100 atoms): 1,028 to 1,860 s each on 16 vCPUs (AMD EPYC, Intel Xeon).", "HSE06 levels in VASP, 4 runs (98 to 100 atoms): 237 to 541 s each on 16 vCPUs (AMD EPYC).", "r²SCAN optical spectrum in VASP, 4 runs (98 to 100 atoms): 1,011 to 1,642 s each on 16 vCPUs (AMD EPYC)."]}